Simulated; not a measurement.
{"formula": "YPd12B4", "space_group": "Im-3", "property": "electric field gradients and quadrupole couplings", "method": {"name": "r²SCAN", "program": "our DFT code", "known_error": "In our tests on 74 crystals, 83 quadrupole couplings of various elements lay typically 10% from the measured ones, and within 25% four times in five, though small ones can be far off."}, "notes": ["The gradients are for atoms at rest. Vzz is the tensor's principal value of largest size. A coupling is the size of eQVzz/h, for the isotope's tabulated quadrupole moment Q (Stone, IAEA, INDC(NDS)-0833, 2021).", "The gradient at Pd is what is left of large parts that cancel. In our repeats of gradients over 0.3 × 10²¹ V/m² that passed our other checks, our DFT code's and VASP's sizes differed by over a quarter at 3 of 36 sites of Pd and 12 of 55 of Pt."], "caution": "Some of these results are doubtful; see the notes after them.", "values": {"sites": {"Y": {"Vzz_1e21_V_per_m2": 0.0}, "Pd": {"Vzz_1e21_V_per_m2": -2.7, "asymmetry": 0.5, "isotope": "105Pd", "quadrupole_coupling_size_MHz": 43.0, "highest_NQR_line_MHz": 12.3}, "B": {"Vzz_1e21_V_per_m2": 0.1, "asymmetry": 0.0, "Vzz_axis": "along ⟨111⟩", "isotope": "11B", "quadrupole_coupling_size_MHz": 0.097, "highest_NQR_line_MHz": 0.049}}}, "structure": {"cell": {"a": 7.848}, "sites": [["Y", "2a", 0, 0, 0], ["Pd", "24g", 0, 0.1807, 0.3217], ["B", "8c", 0.25, 0.25, 0.25]], "relaxed_in": "r²SCAN", "starting_structure": "a calculated one from the Alexandria database"}, "ground_state": {"method": "r²SCAN", "program": "our DFT code", "energy_above_hull_meV_per_atom": 40, "magnetic_order": "none"}, "notes_on_the_results": {"notes": ["Among the atoms of B, Vzz lies along 4 different directions.", "By Löwdin's projections, B's p orbital along the axis of Vzz holds 0.82 electrons, and the two across it 0.83 each on average. These counts move charge from anions to cations, so they compare only between sites with like neighbours, and to about 0.03 electron. In our tests an imbalance of under 0.2 electron followed the gradient poorly.", "At Pd, a coarser mesh of k-points may change the gradient by up to a quarter, or by 0.04 × 10²¹ V/m² where it is small."]}, "run_times": {"this_property": ["Our DFT code, r²SCAN single point with electric field gradients (17 atoms, 864 k-points): 12 s on 16 vCPUs (Intel Xeon).", "Our DFT code, r²SCAN single point with electric field gradients (17 atoms, 8×8×8 k-mesh): 23 s on 4 vCPUs (Intel Xeon).", "Our DFT code, r²SCAN single point (17 atoms, 8×8×8 k-mesh): 33 s on 4 vCPUs (Intel Xeon).", "Together these used 6.9 vCPU-minutes."]}}